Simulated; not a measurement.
{"formula": "Tl2NiBr5", "space_group": "I4mm", "property": "effective masses", "method": {"name": "r²SCAN+U+rVV10 without spin–orbit coupling or phonons, as the bare bands' conductivity masses, averaged over each edge's carriers at 300 K", "program": "The DFT code and BoltzTraP2 26.3.1", "known_error": "We have no test on magnets, whose masses depend strongly on the functional and the U."}, "notes": ["A carrier's mass is the harmonic mean over directions.", "The distance to the next band is the least at one k-point, among the states within 0.1 eV of the edge.", "A density-of-states mass is that of one band with both spins which would hold as many carriers.", "Spin–orbit coupling on its heavy atoms can change the masses markedly.", "The moments are held in their order, which a real crystal may have lost at 300 K. Another order, even of nearly the same energy, can halve or double a heavy mass.", "These masses can depend strongly on the U, and with the same U two codes differed by a quarter in one of our tests. Real carriers in such a crystal may hop as small polarons, which are left out.", "Coordinates of k are in the reciprocal axes of the conventional cell.", "The remaining notes are on the crystal's structure and ground state.", "In our tests on five chlorides and bromides, the gap in r²SCAN with a U was up to 1.5 eV too narrow.", "r²SCAN+U+rVV10 can choose the wrong magnetic order, or give one to a crystal that really has none."], "caution": "Some of these results are doubtful; see the notes after them.", "structure": {"cell": {"a": 7.542, "c": 8.721}, "sites": [["Tl", "4b", 0, 0.5, 0], ["Ni", "2a", 0, 0, 0.2177], ["Br", "2a", 0, 0, 0.9392], ["Br", "8c", 0.2235, 0.2235, 0.2568]], "relaxed_in": "r²SCAN+U+rVV10 (U = 2.4 eV on Ni)", "starting_structure": "a calculated one from the Alexandria database"}, "values": {"electron_mass_mₑ": 0.69, "electron_masses_by_direction_mₑ": {"in the ab plane": 0.47, "along c": 18}, "electron_density_of_states_mass_mₑ": 1.7, "effective_density_of_conduction_states_at_300_K_per_cm3": 5.5e+19, "conduction_bottom_at": "zone-boundary point k = (0.5, 0.5, 0)", "distance_to_the_next_conduction_band_of_its_spin_eV": 2.91, "distance_to_the_conduction_bottom_of_the_other_spin_eV": 1.47, "hole_mass_mₑ": 0.43, "hole_masses_by_direction_mₑ": {"in the ab plane": 0.32, "along c": 1.4}, "hole_density_of_states_mass_mₑ": 1.5, "effective_density_of_valence_states_at_300_K_per_cm3": 4.5e+19, "valence_top_at": "zone-boundary point k = (0.5, 0.5, 0)", "distance_to_the_next_valence_band_of_its_spin_eV": 0.0, "distance_to_the_valence_top_of_the_other_spin_eV": 0.14}, "ground_state": {"method": "r²SCAN+U+rVV10", "program": "dft", "energy_above_hull_meV_per_atom": 136, "magnetic_order": "ferromagnetic"}, "notes_on_the_results": {"notes": ["The gap of these bands, 0.16 eV, is well under HSE06's, 0.49, but HSE06 can overstate the gaps of such compounds, so either may be the nearer.", "The real crystal may be a metal, without these band edges."]}, "run_times": {"this_property": ["r²SCAN+U+rVV10 single point with band energies, 6 runs (8 atoms, 256 k-points, spin-polarised): from 14 s (bands at 30 k-points) to 2.9 min (bands at 320 k-points) on 16 vCPUs, summing to 5.0 min.", "BoltzTraP2, band interpolation and Boltzmann transport (8 atoms, 7 bands, 660 irreducible k-points): 15 s on 4 vCPUs (Intel Xeon).", "Together these used 81 vCPU-minutes."]}}